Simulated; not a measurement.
{"formula": "CaAgP3O9", "space_group": "P-1", "property": "electric field gradients and quadrupole couplings", "method": {"name": "r²SCAN", "program": "dft", "known_error": "In our tests on 74 crystals, 83 quadrupole couplings of various elements lay typically 10% from the measured ones, and within 25% four times in five, though small ones can be far off."}, "notes": ["The gradients are for atoms at rest. Vzz is the tensor's principal value of largest size. A coupling is the size of eQVzz/h, for the isotope's tabulated quadrupole moment Q (Stone, IAEA, INDC(NDS)-0833, 2021). A site's number counts its element's sites in the structure's order.", "The remaining notes are on the crystal's structure and ground state.", "r²SCAN puts Cu's and Ag's filled d levels too high, so such a compound's gap is typically 0.8 to 1.5 eV too narrow, and can close."], "caution": "Some of these results are doubtful; see the notes after them.", "structure": {"cell": {"a": 6.735, "b": 6.982, "c": 7.732, "alpha": 83.08, "beta": 82.16, "gamma": 83.71}, "sites": [["Ag", "2i", 0.0173, 0.1045, 0.1628], ["Ca", "2i", 0.4929, 0.7713, 0.8655], ["P", "2i", 0.1218, 0.609, 0.2227], ["P", "2i", 0.3223, 0.8277, 0.4448], ["P", "2i", 0.3274, 0.2972, 0.7802], ["O", "2i", 0.1155, 0.3632, 0.7173], ["O", "2i", 0.1776, 0.7566, 0.0712], ["O", "2i", 0.182, 0.4005, 0.2074], ["O", "2i", 0.1953, 0.6648, 0.3975], ["O", "2i", 0.2834, 0.8336, 0.6383], ["O", "2i", 0.2944, 0.009, 0.3242], ["O", "2i", 0.3273, 0.1113, 0.9011], ["O", "2i", 0.4125, 0.4539, 0.8528], ["O", "2i", 0.4483, 0.2641, 0.5917]], "relaxed_in": "r²SCAN", "starting_structure": "a guess, made by putting other elements into another crystal's structure, and relaxing or resizing it with learned potentials"}, "values": {"sites": {"Ag": {"Vzz_1e21_V_per_m2": 5.42, "asymmetry": 0.8}, "Ca": {"Vzz_1e21_V_per_m2": 1.51, "asymmetry": 0.43, "isotope": "43Ca", "quadrupole_coupling_size_MHz": 1.49, "highest_NQR_line_MHz": 0.314}, "P1": {"Vzz_1e21_V_per_m2": -7.9, "asymmetry": 0.49}, "P2": {"Vzz_1e21_V_per_m2": -7.63, "asymmetry": 0.6}, "P3": {"Vzz_1e21_V_per_m2": -6.18, "asymmetry": 0.45}, "O1": {"Vzz_1e21_V_per_m2": 14.6, "asymmetry": 0.24, "Vzz_axis": "at 17° to its shortest bond (to P)", "isotope": "17O", "quadrupole_coupling_size_MHz": 9.06, "highest_NQR_line_MHz": 2.69}, "O2": {"Vzz_1e21_V_per_m2": 8.29, "asymmetry": 0.27, "Vzz_axis": "towards a neighbouring P", "isotope": "17O", "quadrupole_coupling_size_MHz": 5.13, "highest_NQR_line_MHz": 1.52}, "O3": {"Vzz_1e21_V_per_m2": 8.56, "asymmetry": 0.28, "Vzz_axis": "towards a neighbouring P", "isotope": "17O", "quadrupole_coupling_size_MHz": 5.3, "highest_NQR_line_MHz": 1.57}, "O4": {"Vzz_1e21_V_per_m2": 14.0, "asymmetry": 0.28, "Vzz_axis": "at 22° to its shortest bond (to P)", "isotope": "17O", "quadrupole_coupling_size_MHz": 8.69, "highest_NQR_line_MHz": 2.57}, "O5": {"Vzz_1e21_V_per_m2": 8.72, "asymmetry": 0.34, "Vzz_axis": "towards a neighbouring P", "isotope": "17O", "quadrupole_coupling_size_MHz": 5.4, "highest_NQR_line_MHz": 1.58}, "O6": {"Vzz_1e21_V_per_m2": 8.19, "asymmetry": 0.36, "Vzz_axis": "towards a neighbouring P", "isotope": "17O", "quadrupole_coupling_size_MHz": 5.07, "highest_NQR_line_MHz": 1.48}, "O7": {"Vzz_1e21_V_per_m2": 7.77, "asymmetry": 0.21, "Vzz_axis": "towards a neighbouring P", "isotope": "17O", "quadrupole_coupling_size_MHz": 4.81, "highest_NQR_line_MHz": 1.43}, "O8": {"Vzz_1e21_V_per_m2": 7.96, "asymmetry": 0.14, "Vzz_axis": "towards a neighbouring P", "isotope": "17O", "quadrupole_coupling_size_MHz": 4.93, "highest_NQR_line_MHz": 1.47}, "O9": {"Vzz_1e21_V_per_m2": 12.7, "asymmetry": 0.56, "Vzz_axis": "at 27° to its shortest bond (to P)", "isotope": "17O", "quadrupole_coupling_size_MHz": 7.87, "highest_NQR_line_MHz": 2.24}}}, "ground_state": {"method": "r²SCAN", "program": "dft", "energy_above_hull_meV_per_atom": 0, "magnetic_order": "none"}, "notes_on_the_results": {"notes": ["By Löwdin's projections, O1's p orbital along the axis of Vzz holds 1.48 electrons, and the two across it 1.82 each on average; O4's p orbital along the axis of Vzz holds 1.47 electrons, and the two across it 1.81 each on average; O9's p orbital along the axis of Vzz holds 1.48 electrons, and the two across it 1.80 each on average. These counts move charge from anions to cations, so they compare only between sites with like neighbours, and to about 0.03 electron. In our tests such counts followed large changes of a gradient, but not always those of about 10%.", "Where the asymmetry is near 1, Vzz's sign and axis say little."]}, "run_times": {"this_property": ["r²SCAN single point with electric field gradients (28 atoms, 120 k-points): 22 s on 16 vCPUs (AMD EPYC).", "r²SCAN single point (28 atoms, 120 k-points): 46 s on 16 vCPUs (AMD EPYC).", "Together these used 18 vCPU-minutes."]}}